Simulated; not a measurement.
{"formula": "HfTiRu2", "space_group": "P4/mmm", "property": "electric field gradients and quadrupole couplings", "method": {"name": "r²SCAN", "program": "dft", "known_error": "In our tests on 74 crystals, 83 quadrupole couplings of various elements lay typically 10% from the measured ones, and within 25% four times in five, though small ones can be far off."}, "notes": ["The gradients are for atoms at rest. Vzz is the tensor's principal value of largest size. A coupling is the size of eQVzz/h, for the isotope's tabulated quadrupole moment Q (Stone, IAEA, INDC(NDS)-0833, 2021).", "Spin–orbit coupling is left out, which can move the gradients at and beside Hf. In our tests it moved some heavy elements' by next to nothing, and Bi's in Bi₂Se₃ by over half."], "caution": "Some of these results are doubtful; see the notes after them.", "structure": {"cell": {"a": 3.151, "c": 6.305}, "sites": [["Hf", "1a", 0, 0, 0], ["Ti", "1b", 0, 0, 0.5], ["Ru", "2h", 0.5, 0.5, 0.2612]], "relaxed_in": "r²SCAN", "starting_structure": "a calculated one from the Materials Project"}, "values": {"sites": {"Hf": {"Vzz_1e21_V_per_m2": 0.63, "asymmetry": 0.0, "isotope": "177Hf", "quadrupole_coupling_size_MHz": 51.0, "highest_NQR_line_MHz": 10.9}, "Ti": {"Vzz_1e21_V_per_m2": -0.44, "asymmetry": 0.0, "Vzz_axis": "along c", "isotope": "49Ti", "quadrupole_coupling_size_MHz": 2.64, "highest_NQR_line_MHz": 0.566}, "Ru": {"Vzz_1e21_V_per_m2": 0.13, "asymmetry": 0.0, "isotope": "101Ru", "quadrupole_coupling_size_MHz": 1.43, "highest_NQR_line_MHz": 0.43}}}, "ground_state": {"method": "r²SCAN", "program": "dft", "energy_above_hull_meV_per_atom": 30, "magnetic_order": "none"}, "notes_on_the_results": {"notes": ["At Hf and Ru, a coarser mesh of k-points may change the gradient by up to a quarter, or by 0.04 × 10²¹ V/m² where it is small."]}, "run_times": {"this_property": ["r²SCAN single point with electric field gradients (4 atoms, 15,552 k-points): 21 s on 16 vCPUs (AMD EPYC).", "r²SCAN single point with electric field gradients (4 atoms, 5,832 k-points): 25 s on 4 vCPUs (AMD EPYC).", "Together these used 7.3 vCPU-minutes."]}}